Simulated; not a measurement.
{"formula": "Ca2NiIrZn", "space_group": "Imm2", "property": "plasma frequency and Fermi velocity", "method": {"name": "r²SCAN", "program": "The DFT code and BoltzTraP2 26.3.1", "known_error": "In our tests on 28 metals, its plasma frequencies missed the measured ones by 13% in the median and were mostly too high, most of all in the magnets Fe and FeSn, at 1.7 and 2.6 times the measured."}, "notes": ["BoltzTraP2 interpolated the bands from 331 irreducible k-points. The sums over the Fermi surface are at 300 K, without spin–orbit coupling. The plasma frequency is Drude's, unscreened. All electrons are taken to have one mean free path λ, which isn't calculated. Correlations that make electrons heavier are left out."], "values": {"plasma_frequency_eV": 3.91, "rms_fermi_velocity_1e5_m_per_s": 5.51, "resistivity_times_mean_free_path_1e-16_ohm_m2": 18.8, "lowest_plasma_frequency_eV": 3.2, "highest_plasma_frequency_eV": 4.43, "resistivity_times_mean_free_path_along_best_axis_1e-16_ohm_m2": 15.9, "resistivity_times_mean_free_path_along_worst_axis_1e-16_ohm_m2": 25.2}, "structure": {"cell": {"a": 4.161, "b": 8.76, "c": 5.346}, "sites": [["Ca", "4d", 0, 0.2997, 0], ["Ni", "2a", 0, 0, 0.2635], ["Ir", "2a", 0, 0, 0.7241], ["Zn", "2b", 0, 0.5, 0.4985]], "relaxed_in": "r²SCAN", "starting_structure": "a calculated one from the Open Quantum Materials Database"}, "ground_state": {"method": "r²SCAN", "program": "dft", "energy_above_hull_meV_per_atom": 1, "magnetic_order": "none"}, "notes_on_the_results": {"notes": ["The plasma frequency is 4.43 eV along c, 4.00 along a and 3.20 along b, with a root mean square of 3.91. On their own k-mesh, these sums have 0.38 states per eV and atom at the Fermi level.", "The resistivity times λ is 15.9 × 10⁻¹⁶ Ω m² along c, 17.5 along a and 25.2 along b, with a harmonic mean of 18.8."]}, "run_times": {"this_property": ["r²SCAN single point with band energies, 3 runs (5 atoms, 480 k-points): from 24 s (bands at 130 k-points) to 37 s (bands at 331 k-points) on 4 vCPUs (AMD EPYC), summing to 96 s.", "BoltzTraP2, band interpolation and Boltzmann transport, 2 runs (5 atoms, 5 bands): 7 s (130 irreducible k-points) and 7 s (331 irreducible k-points) on 4 vCPUs (Intel Xeon).", "Together these used 7.3 vCPU-minutes."]}}